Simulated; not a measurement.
{"formula": "K2LiCdBr5", "space_group": "Cmc2_1", "property": "electric field gradients and quadrupole couplings", "method": {"name": "r²SCAN+rVV10", "program": "dft", "known_error": "In our tests on 74 crystals, 83 quadrupole couplings of various elements lay typically 10% from the measured ones, and within 25% four times in five, though small ones can be far off."}, "notes": ["The gradients are for atoms at rest. Vzz is the tensor's principal value of largest size. A coupling is the size of eQVzz/h, for the isotope's tabulated quadrupole moment Q (Stone, IAEA, INDC(NDS)-0833, 2021). A site's number counts its element's sites in the structure's order.", "The remaining notes are on the crystal's structure and ground state.", "The gap of a halide in r²SCAN+rVV10 is typically 25 to 35% too narrow, by our tests."], "caution": "Some of these results are doubtful; see the notes after them.", "structure": {"cell": {"a": 4.238, "b": 18.524, "c": 13.367}, "sites": [["K", "4a", 0, 0.1068, 0], ["K", "4a", 0, 0.1284, 0.3716], ["Li", "4a", 0, 0.4412, 0.2432], ["Cd", "4a", 0, 0.2092, 0.6616], ["Br", "4a", 0, 0.0607, 0.6429], ["Br", "4a", 0, 0.2842, 0.0214], ["Br", "4a", 0, 0.3062, 0.3052], ["Br", "4a", 0, 0.3534, 0.6812], ["Br", "4a", 0, 0.5018, 0.4036]], "relaxed_in": "r²SCAN+rVV10", "starting_structure": "a calculated one from the Alexandria database"}, "values": {"sites": {"K1": {"Vzz_1e21_V_per_m2": -1.59, "asymmetry": 0.83, "isotope": "39K", "quadrupole_coupling_size_MHz": 2.31, "highest_NQR_line_MHz": 1.28}, "K2": {"Vzz_1e21_V_per_m2": 0.81, "asymmetry": 0.21, "isotope": "39K", "quadrupole_coupling_size_MHz": 1.18, "highest_NQR_line_MHz": 0.597}, "Li": {"Vzz_1e21_V_per_m2": 0.102, "asymmetry": 0.64, "isotope": "7Li", "quadrupole_coupling_size_MHz": 0.098, "highest_NQR_line_MHz": 0.052}, "Cd": {"Vzz_1e21_V_per_m2": -5.95, "asymmetry": 0.53}, "Br1": {"Vzz_1e21_V_per_m2": 14.2, "asymmetry": 0.37, "Vzz_axis": "towards a neighbouring Cd", "isotope": "79Br", "quadrupole_coupling_size_MHz": 106, "highest_NQR_line_MHz": 54.1}, "Br2": {"Vzz_1e21_V_per_m2": -14.9, "asymmetry": 0.69, "Vzz_axis": "along b", "isotope": "79Br", "quadrupole_coupling_size_MHz": 111, "highest_NQR_line_MHz": 59.7}, "Br3": {"Vzz_1e21_V_per_m2": -9.61, "asymmetry": 0.82, "Vzz_axis": "towards a neighbouring Li", "isotope": "79Br", "quadrupole_coupling_size_MHz": 71.7, "highest_NQR_line_MHz": 39.7}, "Br4": {"Vzz_1e21_V_per_m2": 18.0, "asymmetry": 0.23, "Vzz_axis": "along b (towards a neighbouring Cd)", "isotope": "79Br", "quadrupole_coupling_size_MHz": 134, "highest_NQR_line_MHz": 67.8}, "Br5": {"Vzz_1e21_V_per_m2": -2.01, "asymmetry": 0.72, "Vzz_axis": "along a", "isotope": "79Br", "quadrupole_coupling_size_MHz": 15.0, "highest_NQR_line_MHz": 8.12}}}, "ground_state": {"method": "r²SCAN+rVV10", "program": "dft", "energy_above_hull_meV_per_atom": 9, "magnetic_order": "none"}, "notes_on_the_results": {"notes": ["By Löwdin's projections, Br1's p orbital along the axis of Vzz holds 1.84 electrons, and the two across it 1.92 each on average; Br2's p orbital along the axis of Vzz holds 1.95 electrons, and the two across it 1.87 each on average; Br4's p orbital along the axis of Vzz holds 1.82 electrons, and the two across it 1.94 each on average. These counts move charge from anions to cations, so they compare only between sites with like neighbours, and to about 0.03 electron. In our tests an imbalance of under 0.2 electron followed the gradient poorly.", "Where the asymmetry is near 1, Vzz's sign and axis say little."]}, "run_times": {"this_property": ["r²SCAN+rVV10 single point with electric field gradients (18 atoms, 80 k-points): 33 s on 16 vCPUs (Intel Xeon).", "r²SCAN+rVV10 single point (18 atoms, 80 k-points): 40 s on 16 vCPUs (Intel Xeon).", "Together these used 19 vCPU-minutes."]}}